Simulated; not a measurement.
{"formula": "CsInAl2I8", "space_group": "R-3", "property": "lattice thermal conductivity", "of": {"temperature_K": 600}, "method": {"name": "the phonons' Boltzmann equation by relaxation times, with three-phonon and isotope scattering, and wave-like tunnelling between branches, on forces from r²SCAN+rVV10", "program": "The DFT code and phono3py 4.13, with our own scripts for the force constants", "known_error": "In our tests near 300 K, some in PBEsol, crystals that were too anharmonic for this method or had imaginary modes came out at 0.3 to 4 times the measured value."}, "notes": ["The crystal is taken as perfectly ordered, and any mixing of its elements on one kind of site, as in a solid solution, would usually lower the conductivity, and greatly if their masses differ widely.", "An element's sites are numbered in the order in which the structure lists them.", "Wavevectors q are in the reciprocal axes of the conventional cell.", "The values leave out spin–orbit coupling.", "The remaining notes are on the crystal's structure and ground state.", "The gap of a halide in r²SCAN+rVV10 is typically 25 to 35% too narrow, by our tests."], "caution": "Some of these results are doubtful; see the notes after them.", "values": {"conductivity_W_per_m_K": null}, "structure": {"cell": {"a": 7.531, "c": 31.804}, "sites": [["Cs", "3a", 0, 0, 0], ["In", "3b", 0, 0, 0.5], ["Al", "6c", 0, 0, 0.2559], ["I", "6c", 0, 0, 0.3356], ["I", "18f", -0.0058, 0.371, 0.4376]], "relaxed_in": "r²SCAN+rVV10", "starting_structure": "a calculated one from the Alexandria database"}, "ground_state": {"method": "r²SCAN+rVV10", "program": "dft", "energy_above_hull_meV_per_atom": 12, "magnetic_order": "none"}, "notes_on_the_results": {"notes": ["The conductivity isn't settled, since the fitted force constants give imaginary phonons, among them one of 6i cm⁻¹ at q = (0, 1/2, 1) (in the Brillouin zone of R-3), moving the atoms mostly perpendicular to c, with 68% of its kinetic energy on I (61% on I2), 18% on In and 12% on Cs, which may be the fit's error or a real instability.", "With the imaginary modes simply left out, phono3py gives 0.16 W/(m K) at 600 K, as a mean over directions, with principal values from 0.16 to 0.17. That is by relaxation times and tunnelling, and without four-phonon scattering. It may be far off, and counts as no value. In our test in DFT, five real crystals with modes of up to 110i cm⁻¹ came out at 0.3 to 1.9 times their measured conductivities.", "Its harmonic spectrum, by frozen waves, leaves it unsettled whether any mode is imaginary. The lowest came out at 7i cm⁻¹ at q = (0, 1/2, 1)."]}, "run_times": {"this_property": ["Drawing of randomly displaced supercells: 1 s on 4 vCPUs (Intel Xeon).", "r²SCAN+rVV10 single point, 112 runs: from 8 s (48 atoms, 2 k-points) to 44 s (60 atoms, 4 k-points) on 16 vCPUs (Intel Xeon), summing to 33 min.", "r²SCAN+rVV10 single point, 10 runs (36 atoms, 2 k-points): 16 to 35 s each on 4 vCPUs (Intel Xeon), summing to 3.5 min.", "r²SCAN DFPT permittivity and Born charges with their ground state (12 atoms, 25 k-points, further k-points of its own for the field's response): 29 s on 16 vCPUs (Intel Xeon).", "phono3py, harmonic phonons, after a fit of force constants to given forces (12 atoms, 729 q-points): 42 s on 16 vCPUs (Intel Xeon).", "phono3py, phonon Boltzmann transport by relaxation times with three-phonon scattering, after a fit of force constants to given forces (12 atoms, 729 q-points): 3.0 min on 16 vCPUs (AMD EPYC).", "Together these used 10 vCPU-hours."]}}